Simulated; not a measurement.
{"formula": "TmAl2", "space_group": "Fd-3m", "property": "optical response and colour of a metal", "method": {"name": "r²SCAN", "program": "our DFT code", "known_error": "In our tests on 21 metals, its reflectance near 633 nm missed the measured one by 4 percentage points in the median, but by 19 to 28 in copper, TiN and AuAl₂, and in an earlier test by 38 in VN."}, "notes": ["The spectrum is that of independent particles, without local fields or spin–orbit coupling. The free electrons' damping isn't calculated, but taken as 0.1 eV. The transitions between bands are smeared by 0.1 eV, and their lifetimes, which would smooth peaks and dips, are left out.", "A reflectance is a flat surface's at normal incidence, and the colour is that of its mirror reflection in daylight. They and ε are means over polarisations. The film is free-standing and has that mean ε, and the sunlight is AM1.5G. The sphere is far smaller than the wavelength, and a value for a range is a mean over photon energy.", "The 4f electrons of Tm are held in the core, so every transition from or to them is missing.", "The lowest plasmon is taken as the first energy at which ε₁ rises through zero with an ε₂ under 2, or under 5 if that zero is sharp. The strongest peak of energy loss can lie far higher. Over 8 eV ε₁ often grazes zero, so the plasmon can be many eV wide, and another zero could have counted. Its energy hasn't been tested against measurement.", "The remaining notes are on the crystal's structure and ground state.", "Tm is calculated as trivalent, with its 4f electrons held in the core, so their moment and levels are left out. Its PAW file is pslibrary's, regenerated with an added f projector that was set by agreement with VASP."], "caution": "The crystal's structure or ground state is in some doubt; see the notes after the results.", "values": {"unscreened_plasma_energy_of_free_electrons_eV": 4.07, "lowest_plasmon_eV": 15.05, "interband_onset_eV": null, "reflectance_percent": {"450 nm": 62, "550 nm": 67, "633 nm": 63, "650 nm": 62}, "permittivity_at_633_nm": {"ε1": 3.0, "ε2": 39}, "interband_ε2": {"0.5 eV": 58, "0.75 eV": 34, "1 eV": 23, "1.25 eV": 24, "1.5 eV": 34, "2 eV": 39, "3 eV": 15, "5 eV": 7.3}, "colour_CIELAB": {"L*": 85, "a*": -3, "b*": 3, "C*": 5}, "sunlight_absorbed_by_an_opaque_piece_percent": 39, "daylight_through_a_10_nm_film_percent": 12, "absorption_of_a_small_sphere_in_water_um2_per_um3": {"400 to 700 nm": 11, "700 to 1350 nm": 3.9}, "mean_interband_ε2_from_800_to_2500_nm": 31}, "structure": {"origin_choice": 2, "cell": {"a": 7.756}, "sites": [["Tm", "8a", 0.125, 0.125, 0.125], ["Al", "16d", 0.5, 0.5, 0.5]], "relaxed_in": "r²SCAN", "starting_structure": "a calculated one from the Materials Project"}, "ground_state": {"method": "r²SCAN", "program": "our DFT code", "energy_above_hull_meV_per_atom": 0, "magnetic_order_without_4f_moments": "none"}, "notes_on_the_results": {"notes": ["The mean ε₁ first rises through zero at 0.95 eV, but with an ε₂ of 25 that is too damped to count as a plasmon. The lowest zero that is sharp, or has little loss, is the plasmon at 15.05 eV.", "Up to 8 eV, the mean ε₂ of the transitions between bands has local peaks of 39 at 2.0 eV and 17 at 4.0 eV. It is already over 1 at 0.3 eV, the lowest energy that is looked at, so no onset is given. A clear window, in which it stays under 1 just above the plasmon, is looked for only where the plasmon lies under 5 eV.", "Between 0.5 and 5 eV, a small sphere of it in water absorbs with its most prominent peak at 3.64 eV, where its cross-section for each volume is 30 μm² per μm³ and ε is −2.1 + 13i. By 5 eV that cross-section has risen further, to 49. The sphere's plasmon needs ε₁ near −3.5 and a small ε₂.", "The remaining notes are on the crystal's structure and ground state.", "Learned potentials relaxed some other structures of this formula and put them higher, and DFT didn't calculate them, so one may still be lower."]}, "run_times": {"this_property": ["Our DFT code, r²SCAN single point with independent-particle optics (6 atoms, 8×8×8 k-mesh, 45 empty bands): 49 s on 4 vCPUs (AMD EPYC)."]}}